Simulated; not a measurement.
{"material": "Si₀.₁₂₅Ge₀.₈₇₅/Si₀.₈₇₅Ge₀.₁₂₅ on Si(001)", "family": "junctions of silicon, germanium and tin", "design": {"substrate": "Si", "face": "001", "first": "Si0.125Ge0.875", "second": "Si0.875Ge0.125"}, "junction": "Si₀.₁₂₅Ge₀.₈₇₅/Si₀.₈₇₅Ge₀.₁₂₅ on Si(001)", "substrate": "Si", "face": "001", "method": "VASP. Each layer is strained to the substrate's lattice and relaxed in r²SCAN+rVV10. Its band edges are HSE06's, plus the shift that spin–orbit coupling gives the valence edge in r²SCAN. A superlattice of the two, relaxed in r²SCAN, lines them up. An alloy's conduction edge is the centre of its lowest unfolded valley. Its valence edge comes from the centre of its cell's three top levels, split again by the standard three-band formula, with its parents' calculated splitting under this strain and the cell's own strength of spin–orbit coupling.", "check_against_measurements": {"summary": "Against 19 measured junctions on (001), the barrier for holes missed by 0.10 eV on average, which passed narrowly. Most were measured by only one laboratory each, 17 have pure silicon as one side, and only three differ in tin, by up to 10%. The four barriers for electrons all join silicon to alloys with at most 35% germanium, so those in germanium-rich or tin alloys are unchecked, as are junctions of germanium with its tin alloys, the (110) face and the gaps.", "properties": {"barrier for holes": {"bar": "met", "least_change_taken_as_resolved": "0.2 eV"}, "barrier for electrons": {"bar": "missed, with only four measured junctions against the six needed, though those were 0.05 eV off on average", "least_change_taken_as_resolved": "0.2 eV"}}}, "limits": "The atoms are at rest and the interfaces abrupt. Each layer is taken as coherent and uniform, whether or not it could be grown so. This method's gaps are mostly too small, by up to about 0.3 eV in cubic III–V compounds, 0.5 in cubic II–VI ones and 0.9 in ZnO, so it can close a narrow gap that is really open. Against the centre of the top levels in cells of 256 atoms, in r²SCAN without spin–orbit coupling, an alloy's valence edge was mostly within 0.04 eV, but up to 0.12 too low in alloys of very unlike anions, whose highest, partly localised level lay up to 0.18 above it. The small cell also mixes the valleys, so the conduction edge can lie 0.3 eV above the cell's lowest level, and is then uncertain by about 0.1.", "definition": "A barrier is the step in energy that a carrier meets in passing from the first layer into the second, as the mean of the superlattice's two interfaces. For electrons it is the second layer's conduction edge less the first's, and for holes the first layer's valence edge less the second's.", "barriers_eV": {"HSE06": {"electrons": -0.299, "holes": 0.727}, "HSE06 with spin–orbit coupling": {"electrons": -0.299, "holes": 0.786}}, "alignment_as_calculated": "of type II, with electrons in the second layer and holes in the first, whose edges lie 0.24 eV apart", "first_layer": {"material": "Si0.125Ge0.875", "cell": "one special quasirandom structure of 32 atoms", "unstrained_a_by_Vegards_law_A": 5.623, "mean_strain_in_plane_percent": -3.4, "strain_along_growth_axis_percent": 2.38, "mean_tensile_stress_in_plane_GPa": -5.6, "mean_bond_lengths_A": {"Ge–Ge": 2.409, "Si–Ge": 2.372, "Si–Si": 2.337}, "band_gap_eV": {"HSE06": 0.622, "HSE06 with spin–orbit coupling": 0.534}, "HSE06_valleys_above_conduction_edge_eV": {"Δ": [0.0, 0.0, 0.54], "X": [0.18, 0.17, 0.66], "L": [0.24, 0.23, 0.24, 0.25], "Γ": [0.93]}, "splitting_of_top_two_valence_bands_from_its_parents_under_this_strain_eV": 0.142, "small_cells_own_highest_level_above_the_valence_edge_eV": 0.001, "structure_before_relaxing": {"cell_A": [[7.682, 0.0, 0.0], [0.0, 7.682, 0.0], [0.0, 0.0, 11.617]], "symbols": ["Si", "Si", "Ge", "Ge", "Ge", "Ge", "Ge", "Ge", "Ge", "Ge", "Ge", "Ge", "Ge", "Ge", "Ge", "Ge", "Ge", "Ge", "Ge", "Si", "Ge", "Ge", "Ge", "Si", "Ge", "Ge", "Ge", "Ge", "Ge", "Ge", "Ge", "Ge"], "positions_A": [[0.0, 0.0, 0.726], [1.92, 0.0, 2.178], [1.92, 1.92, 3.63], [0.0, 1.92, 5.083], [0.0, 0.0, 6.535], [1.92, 0.0, 7.987], [1.92, 1.92, 9.439], [0.0, 1.92, 10.891], [0.0, 3.841, 0.726], [1.92, 3.841, 2.178], [1.92, 5.762, 3.63], [0.0, 5.762, 5.083], [0.0, 3.841, 6.535], [1.92, 3.841, 7.987], [1.92, 5.762, 9.439], [0.0, 5.762, 10.891], [3.841, 0.0, 0.726], [5.762, 0.0, 2.178], [5.762, 1.92, 3.63], [3.841, 1.92, 5.083], [3.841, 0.0, 6.535], [5.762, 0.0, 7.987], [5.762, 1.92, 9.439], [3.841, 1.92, 10.891], [3.841, 3.841, 0.726], [5.762, 3.841, 2.178], [5.762, 5.762, 3.63], [3.841, 5.762, 5.083], [3.841, 3.841, 6.535], [5.762, 3.841, 7.987], [5.762, 5.762, 9.439], [3.841, 5.762, 10.891]]}, "structure_after_relaxing": {"cell_A": [[7.682, 0.0, 0.0], [0.0, 7.682, 0.0], [0.0, 0.0, 11.514]], "symbols": ["Si", "Si", "Ge", "Ge", "Ge", "Ge", "Ge", "Ge", "Ge", "Ge", "Ge", "Ge", "Ge", "Ge", "Ge", "Ge", "Ge", "Ge", "Ge", "Si", "Ge", "Ge", "Ge", "Si", "Ge", "Ge", "Ge", "Ge", "Ge", "Ge", "Ge", "Ge"], "positions_A": [[0.024, 0.006, 0.749], [1.904, 0.009, 2.138], [1.943, 1.889, 3.592], [0.004, 1.917, 5.03], [0.001, 0.004, 6.482], [1.928, 0.008, 7.916], [1.943, 1.917, 9.384], [0.004, 1.89, 10.822], [0.0, 3.837, 0.725], [1.929, 3.833, 2.16], [1.922, 5.793, 3.562], [0.005, 5.765, 5.03], [0.005, 3.837, 6.476], [1.924, 3.833, 7.922], [1.921, 5.765, 9.355], [0.004, 5.794, 10.824], [3.814, 0.027, 0.719], [5.779, 0.008, 2.137], [5.737, 1.915, 3.616], [3.835, 1.912, 5.025], [3.841, 0.028, 6.455], [5.754, 0.008, 7.915], [5.74, 1.912, 9.389], [3.838, 1.914, 10.798], [3.841, 3.812, 0.696], [5.753, 3.832, 2.16], [5.76, 5.766, 3.586], [3.836, 5.769, 5.027], [3.836, 3.813, 6.448], [5.758, 3.833, 7.921], [5.763, 5.769, 9.36], [3.838, 5.765, 10.8]]}}, "second_layer": {"material": "Si0.875Ge0.125", "cell": "one special quasirandom structure of 32 atoms", "unstrained_a_by_Vegards_law_A": 5.459, "mean_strain_in_plane_percent": -0.49, "strain_along_growth_axis_percent": 0.29, "mean_tensile_stress_in_plane_GPa": -0.7, "mean_bond_lengths_A": {"Ge–Ge": 2.422, "Si–Ge": 2.383, "Si–Si": 2.35}, "band_gap_eV": {"HSE06": 1.05, "HSE06 with spin–orbit coupling": 1.022}, "HSE06_valleys_above_conduction_edge_eV": {"Δ": [0.0, 0.0, 0.07], "X": [0.08, 0.12, 0.16], "L": [0.98, 0.98, 0.99, 0.98], "Γ": [2.13]}, "splitting_of_top_two_valence_bands_from_its_parents_under_this_strain_eV": 0.032, "small_cells_own_highest_level_above_the_valence_edge_eV": -0.001, "structure_before_relaxing": {"cell_A": [[7.682, 0.0, 0.0], [0.0, 7.682, 0.0], [0.0, 0.0, 10.969]], "symbols": ["Si", "Si", "Si", "Si", "Si", "Si", "Si", "Si", "Si", "Si", "Si", "Si", "Si", "Si", "Si", "Si", "Si", "Si", "Si", "Ge", "Si", "Ge", "Si", "Ge", "Si", "Si", "Si", "Si", "Si", "Si", "Ge", "Si"], "positions_A": [[0.0, 0.0, 0.686], [1.92, 0.0, 2.057], [1.92, 1.92, 3.428], [0.0, 1.92, 4.799], [0.0, 0.0, 6.17], [1.92, 0.0, 7.541], [1.92, 1.92, 8.912], [0.0, 1.92, 10.283], [0.0, 3.841, 0.686], [1.92, 3.841, 2.057], [1.92, 5.762, 3.428], [0.0, 5.762, 4.799], [0.0, 3.841, 6.17], [1.92, 3.841, 7.541], [1.92, 5.762, 8.912], [0.0, 5.762, 10.283], [3.841, 0.0, 0.686], [5.762, 0.0, 2.057], [5.762, 1.92, 3.428], [3.841, 1.92, 4.799], [3.841, 0.0, 6.17], [5.762, 0.0, 7.541], [5.762, 1.92, 8.912], [3.841, 1.92, 10.283], [3.841, 3.841, 0.686], [5.762, 3.841, 2.057], [5.762, 5.762, 3.428], [3.841, 5.762, 4.799], [3.841, 3.841, 6.17], [5.762, 3.841, 7.541], [5.762, 5.762, 8.912], [3.841, 5.762, 10.283]]}, "structure_after_relaxing": {"cell_A": [[7.682, 0.0, 0.0], [0.0, 7.682, 0.0], [0.0, 0.0, 10.95]], "symbols": ["Si", "Si", "Si", "Si", "Si", "Si", "Si", "Si", "Si", "Si", "Si", "Si", "Si", "Si", "Si", "Si", "Si", "Si", "Si", "Ge", "Si", "Ge", "Si", "Ge", "Si", "Si", "Si", "Si", "Si", "Si", "Ge", "Si"], "positions_A": [[0.004, 0.0, 0.683], [1.913, -0.003, 2.058], [1.897, 1.924, 3.397], [0.007, 1.924, 4.779], [0.028, -0.001, 6.129], [1.913, -0.007, 7.528], [1.898, 1.921, 8.876], [0.005, 1.925, 10.267], [0.007, 3.842, 0.688], [1.913, 3.845, 2.058], [1.916, 5.758, 3.423], [0.004, 5.758, 4.786], [0.004, 3.841, 6.149], [1.914, 3.848, 7.529], [1.916, 5.761, 8.902], [0.027, 5.759, 10.289], [3.837, -0.019, 0.709], [5.769, -0.007, 2.053], [5.785, 1.92, 3.401], [3.834, 1.923, 4.78], [3.813, -0.021, 6.154], [5.768, 0.017, 7.506], [5.785, 1.944, 8.895], [3.838, 1.925, 10.269], [3.834, 3.861, 0.714], [5.769, 3.849, 2.053], [5.765, 5.762, 3.428], [3.837, 5.757, 4.787], [3.837, 3.86, 6.175], [5.769, 3.824, 7.508], [5.764, 5.736, 8.924], [3.813, 5.759, 10.292]]}}, "superlattice_before_relaxing": {"cell_A": [[7.682, 0.0, 0.0], [0.0, 7.682, 0.0], [0.0, 0.0, 33.695]], "symbols": ["Si", "Si", "Ge", "Ge", "Ge", "Ge", "Ge", "Ge", "Ge", "Ge", "Ge", "Ge", "Ge", "Ge", "Ge", "Ge", "Ge", "Ge", "Ge", "Si", "Ge", "Ge", "Ge", "Si", "Ge", "Ge", "Ge", "Ge", "Ge", "Ge", "Ge", "Ge", "Si", "Si", "Ge", "Ge", "Ge", "Ge", "Ge", "Ge", "Ge", "Ge", "Ge", "Si", "Ge", "Ge", "Ge", "Ge", "Si", "Si", "Si", "Si", "Si", "Si", "Si", "Si", "Si", "Si", "Si", "Si", "Si", "Si", "Si", "Si", "Si", "Si", "Si", "Ge", "Si", "Ge", "Si", "Ge", "Si", "Si", "Si", "Si", "Si", "Si", "Ge", "Si", "Si", "Si", "Si", "Si", "Si", "Si", "Si", "Si", "Si", "Si", "Si", "Ge", "Si", "Si", "Si", "Si"], "positions_A": [[0.024, 0.006, 0.749], [1.904, 0.009, 2.138], [1.943, 1.889, 3.592], [0.004, 1.917, 5.03], [0.001, 0.004, 6.482], [1.928, 0.008, 7.916], [1.943, 1.917, 9.384], [0.004, 1.89, 10.822], [0.0, 3.837, 0.725], [1.929, 3.833, 2.16], [1.922, 5.793, 3.562], [0.005, 5.765, 5.03], [0.005, 3.837, 6.476], [1.924, 3.833, 7.922], [1.921, 5.765, 9.355], [0.004, 5.794, 10.824], [3.814, 0.027, 0.719], [5.779, 0.008, 2.137], [5.737, 1.915, 3.616], [3.835, 1.912, 5.025], [3.841, 0.028, 6.455], [5.754, 0.008, 7.915], [5.74, 1.912, 9.389], [3.838, 1.914, 10.798], [3.841, 3.812, 0.696], [5.753, 3.832, 2.16], [5.76, 5.766, 3.586], [3.836, 5.769, 5.027], [3.836, 3.813, 6.448], [5.758, 3.833, 7.921], [5.763, 5.769, 9.36], [3.838, 5.765, 10.8], [0.024, 0.006, 12.263], [1.904, 0.009, 13.651], [1.943, 1.889, 15.105], [0.004, 1.917, 16.544], [0.0, 3.837, 12.239], [1.929, 3.833, 13.674], [1.922, 5.793, 15.076], [0.005, 5.765, 16.544], [3.814, 0.027, 12.233], [5.779, 0.008, 13.651], [5.737, 1.915, 15.129], [3.835, 1.912, 16.539], [3.841, 3.812, 12.21], [5.753, 3.832, 13.673], [5.76, 5.766, 15.1], [3.836, 5.769, 16.541], [0.004, 0.0, 17.953], [1.913, 7.679, 19.328], [1.897, 1.924, 20.667], [0.007, 1.924, 22.05], [0.028, 7.681, 23.399], [1.913, 7.675, 24.799], [1.898, 1.921, 26.146], [0.005, 1.925, 27.538], [0.007, 3.842, 17.959], [1.913, 3.845, 19.329], [1.916, 5.758, 20.694], [0.004, 5.758, 22.057], [0.004, 3.841, 23.42], [1.914, 3.848, 24.799], [1.916, 5.761, 26.173], [0.027, 5.759, 27.56], [3.837, 7.663, 17.98], [5.769, 7.675, 19.323], [5.785, 1.92, 20.672], [3.834, 1.923, 22.05], [3.813, 7.661, 23.425], [5.768, 0.017, 24.777], [5.785, 1.944, 26.166], [3.838, 1.925, 27.54], [3.834, 3.861, 17.985], [5.769, 3.849, 19.324], [5.765, 5.762, 20.699], [3.837, 5.757, 22.058], [3.837, 3.86, 23.446], [5.769, 3.824, 24.779], [5.764, 5.736, 26.194], [3.813, 5.759, 27.562], [0.004, 0.0, 28.903], [1.913, 7.679, 30.278], [1.897, 1.924, 31.617], [0.007, 1.924, 32.999], [0.007, 3.842, 28.908], [1.913, 3.845, 30.278], [1.916, 5.758, 31.643], [0.004, 5.758, 33.006], [3.837, 7.663, 28.929], [5.769, 7.675, 30.273], [5.785, 1.92, 31.622], [3.834, 1.923, 33.0], [3.834, 3.861, 28.935], [5.769, 3.849, 30.273], [5.765, 5.762, 31.648], [3.837, 5.757, 33.007]]}, "superlattice_after_relaxing": {"cell_A": [[7.682, 0.0, 0.0], [0.0, 7.682, 0.0], [0.0, 0.0, 33.695]], "symbols": ["Si", "Si", "Ge", "Ge", "Ge", "Ge", "Ge", "Ge", "Ge", "Ge", "Ge", "Ge", "Ge", "Ge", "Ge", "Ge", "Ge", "Ge", "Ge", "Si", "Ge", "Ge", "Ge", "Si", "Ge", "Ge", "Ge", "Ge", "Ge", "Ge", "Ge", "Ge", "Si", "Si", "Ge", "Ge", "Ge", "Ge", "Ge", "Ge", "Ge", "Ge", "Ge", "Si", "Ge", "Ge", "Ge", "Ge", "Si", "Si", "Si", "Si", "Si", "Si", "Si", "Si", "Si", "Si", "Si", "Si", "Si", "Si", "Si", "Si", "Si", "Si", "Si", "Ge", "Si", "Ge", "Si", "Ge", "Si", "Si", "Si", "Si", "Si", "Si", "Ge", "Si", "Si", "Si", "Si", "Si", "Si", "Si", "Si", "Si", "Si", "Si", "Si", "Ge", "Si", "Si", "Si", "Si"], "positions_A": [[0.024, 0.009, 0.714], [1.896, 0.003, 2.124], [1.945, 1.89, 3.572], [0.004, 1.918, 5.018], [0.0, 0.01, 6.486], [1.93, 0.011, 7.921], [1.944, 1.917, 9.395], [0.004, 1.89, 10.837], [-0.0, 3.833, 0.685], [1.92, 3.841, 2.144], [1.908, 5.794, 3.559], [0.005, 5.766, 5.042], [0.004, 3.832, 6.48], [1.926, 3.831, 7.927], [1.921, 5.765, 9.364], [0.004, 5.794, 10.838], [3.816, -0.027, 0.723], [5.788, 0.002, 2.126], [5.735, 1.917, 3.598], [3.834, 1.914, 5.014], [3.84, 0.029, 6.449], [5.751, 0.011, 7.92], [5.738, 1.913, 9.4], [3.837, 1.915, 10.813], [3.842, 3.871, 0.694], [5.762, 3.841, 2.146], [5.773, 5.766, 3.586], [3.835, 5.77, 5.015], [3.836, 3.814, 6.444], [5.756, 3.831, 7.926], [5.762, 5.769, 9.369], [3.838, 5.766, 10.816], [0.025, 0.007, 12.279], [1.903, 0.012, 13.671], [1.941, 1.886, 15.135], [0.004, 1.914, 16.588], [-0.0, 3.837, 12.26], [1.929, 3.831, 13.698], [1.925, 5.796, 15.096], [0.003, 5.767, 16.562], [3.813, 0.03, 12.25], [5.778, 0.011, 13.67], [5.738, 1.912, 15.158], [3.835, 1.907, 16.575], [3.84, 3.811, 12.229], [5.751, 3.83, 13.697], [5.756, 5.769, 15.119], [3.836, 5.774, 16.575], [-0.001, -0.01, 17.98], [1.92, 7.678, 19.326], [1.896, 1.927, 20.659], [0.009, 1.926, 22.045], [0.029, 7.676, 23.387], [1.913, 7.673, 24.792], [1.897, 1.922, 26.139], [0.005, 1.927, 27.53], [0.003, 3.85, 17.965], [1.923, 3.843, 19.308], [1.929, 5.753, 20.682], [0.004, 5.754, 22.035], [0.005, 3.844, 23.411], [1.913, 3.848, 24.792], [1.918, 5.759, 26.167], [0.029, 5.756, 27.552], [3.841, 7.707, 17.969], [5.761, 7.68, 19.329], [5.786, 1.923, 20.674], [3.832, 1.925, 22.046], [3.812, 7.661, 23.419], [5.769, 0.016, 24.77], [5.786, 1.945, 26.159], [3.838, 1.928, 27.536], [3.837, 3.815, 17.942], [5.758, 3.841, 19.311], [5.753, 5.757, 20.687], [3.837, 5.754, 22.058], [3.837, 3.859, 23.442], [5.77, 3.824, 24.771], [5.764, 5.733, 26.19], [3.812, 5.754, 27.56], [0.005, -0.0, 28.887], [1.911, 7.68, 30.263], [1.891, 1.913, 31.616], [0.002, 1.889, 33.001], [0.009, 3.842, 28.903], [1.905, 3.844, 30.286], [1.907, 5.77, 31.64], [0.004, 5.794, 33.022], [3.837, 7.662, 28.919], [5.772, 7.674, 30.254], [5.793, 1.909, 31.61], [3.841, 1.913, 32.974], [3.833, 3.862, 28.944], [5.778, 3.851, 30.278], [5.777, 5.775, 31.644], [3.838, 5.772, 32.975]]}, "run_times": ["r²SCAN+rVV10 relaxation of a strained layer in VASP, 2 runs (32 atoms): 632 to 1,495 s each on 16 vCPUs (AMD EPYC, Intel Xeon).", "r²SCAN and HSE06 levels of a strained layer in VASP, 2 runs (32 atoms): 923 to 3,614 s each on 16 vCPUs (AMD EPYC).", "r²SCAN levels of a strained layer, without and with spin–orbit coupling, in VASP, 2 runs (32 atoms): 376 to 620 s each on 16 vCPUs (AMD EPYC, Intel Xeon).", "r²SCAN relaxation of the superlattice in VASP (96 atoms): 3,231 s on 60 vCPUs (AMD EPYC)."]}